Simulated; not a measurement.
{"formula": "Cs2AuBr", "space_group": "P4/mmm", "property": "band gap", "method": {"name": "HSE06, without phonons or spin–orbit coupling, but for the values that name the coupling", "program": "dft", "known_error": "In our tests on 150 semiconductors to which it gave 1 to 4 eV, HSE06 missed the measured gap by 0.3 eV on average, and was up to about 1 eV too narrow in ionic ones."}, "notes": ["The change that spin–orbit coupling makes to the gap is from HSE06 made self-consistent with it."], "structure": {"cell": {"a": 4.22, "c": 8.521}, "sites": [["Cs", "2g", 0, 0, 0.2508], ["Au", "1c", 0.5, 0.5, 0], ["Br", "1d", 0.5, 0.5, 0.5]], "relaxed_in": "r²SCAN+rVV10", "starting_structure": "a calculated one from the Alexandria database"}, "values": {"band_gap_eV": 2.67, "gap_type": "indirect", "valence_top_at": "A", "conduction_bottom_at": "Z", "least_direct_gap_eV": 3.2, "least_direct_gap_at": "A", "band_gap_with_spin_orbit_eV": 2.65, "least_direct_gap_with_spin_orbit_eV": 2.89}, "ground_state": {"method": "r²SCAN+rVV10", "program": "dft", "energy_above_hull_meV_per_atom": 9, "band_gap_eV": 2.6, "band_gap_with_spin_orbit_eV": 2.56, "magnetic_order": "none"}, "run_times": {"this_property": ["HSE06 single point with band energies (4 atoms, 64 k-points, bands at 1 k-point): 9 s on 16 vCPUs (AMD EPYC).", "HSE06 single point (4 atoms, 32 k-points): 5 s on 16 vCPUs (AMD EPYC).", "HSE06+SOC single point (4 atoms, 32 k-points): 19 s on 16 vCPUs (AMD EPYC).", "Together these used 8.8 vCPU-minutes."]}}